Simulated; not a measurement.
{"formula": "LiBa2NpS6", "space_group": "C2/m", "property": "magnetic ground state among collinear orders", "method": {"name": "r²SCAN+rVV10", "program": "dft", "known_error": "On compounds of Ce, Yb and the actinides in our tests, it told rightly whether a magnet has a net moment or is an antiferromagnet in 29 of 41, and gave moments to 30 of 43 that have no magnetic order."}, "notes": ["The moments are spins alone, and a site's is that within a sphere whose radius is about 0.4 of its atom's shortest bond.", "A label such as S2 counts that element's sites, in the structure's order.", "The values with spin–orbit coupling rest on a further run, with no atom moved and the spins started along c. All the others leave it out. A small change in an actinide's spin doesn't show that the coupling matters little.", "A partly filled 5f shell has several states in r²SCAN, and a calculation can end in one that is up to 0.1 eV per atom above the lowest, with another gap and another ranking of the magnetic orders.", "The moments on neptunium are the spins alone, without the orbital moment, which opposes the spin and is usually as large or larger. The real moments on neptunium, and their order, may be quite different, or they may vanish.", "r²SCAN puts the filled 5f levels of neptunium too high and the empty ones too low, which can close a gap."], "caution": "Some of these results are doubtful; see the notes after them.", "values": {"magnetic_order": "antiferromagnetic", "kind_of_order_is_decided_in_this_method": true, "net_moment_μB_per_formula_unit": 0.0, "site_moments_μB": {"Np": [1.59, -1.59], "S2": [0.16, -0.16, 0.13, -0.13], "S1": [0.15, -0.15]}, "with_spin_orbit": {"sizes_of_spin_moments_μB": {"Np": 1.41, "S": 0.12}}, "without_it_on_the_same_k_points": {"sizes_of_spin_moments_μB": {"Np": 1.58, "S": 0.14}}, "list_of_orders": [{"order": "the ground state's order (spins opposed in none of the Np–Np pairs at 6.93 Å, half at 7.00 Å, half at 7.02 Å and all at 7.11 Å)", "energy_meV_per_magnetic_atom": -8.1}, {"order": "spins opposed in none of the Np–Np pairs at 6.93 Å, none at 7.00 Å, all at 7.02 Å and all at 7.11 Å", "energy_meV_per_magnetic_atom": -4.2}, {"order": "spins opposed in none of the Np–Np pairs at 6.93 Å, all at 7.00 Å, none at 7.02 Å and all at 7.11 Å", "energy_meV_per_magnetic_atom": -3.6}, {"order": "spins opposed in all of the Np–Np pairs at 6.93 Å, half at 7.00 Å, half at 7.02 Å and none at 7.11 Å", "energy_meV_per_magnetic_atom": -3.1}, {"order": "parallel spins on Np", "energy_meV_per_magnetic_atom": 0}]}, "structure": {"cell": {"a": 12.152, "b": 6.951, "c": 7.072, "beta": 125.46}, "sites": [["Li", "2a", 0, 0, 0], ["Ba", "4i", 0.2523, 0, 0.7521], ["Np", "2d", 0, 0.5, 0.5], ["S", "4i", 0.2484, 0, 0.2829], ["S", "8j", 0.0173, 0.2475, 0.7683]], "relaxed_in": "r²SCAN+rVV10", "starting_structure": "a calculated one from the Alexandria database"}, "ground_state": {"method": "r²SCAN+rVV10", "program": "dft", "energy_above_hull_meV_per_atom": 145}, "notes_on_the_results": {"notes": ["By their coarse meshes of k-points, the list's energies can be several meV off.", "The crystal's relaxation began in space group P2_1/c with 20 atoms in the primitive cell, and ended within 0.03 Å of the higher symmetry of space group C2/m.", "Spins are parallel out to 6.95 Å, and opposed in half of the Np–Np pairs at 7.01 Å and in all at 7.07 Å. The spins form (1 0 −1) layers 3.5 Å apart, two up and two down. Only some starts reach its moments, and DFT often gives such a metal moments that the real one lacks, so this one's may not be real.", "This is the lowest state found from nine collinear starts. The list's distances and energies, per Np, are from rougher runs with fewer k-points, on the structure relaxed from parallel spins. With the two compared states relaxed and with the full k-points, this state lies 16.0 meV per Np below the state whose large Np spins are parallel. The list leaves out further states, from −1.9 up."]}}